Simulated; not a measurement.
{"formula": "Ag2CrSe2F", "space_group": "Pmmn", "property": "dielectric response", "method": {"name": "PBEsol+U (U = 2.8 eV on Cr) perturbation theory, at 0 K", "program": "dft", "known_error": "In our tests of PBEsol on magnetic insulators, nearly all with a U, the electronic permittivity was typically 17% above the measured one (17 crystals, whose mean errors ran from 5 to 40%), and the static one typically 15% off, mostly too high, and at worst by about 43% (19, many measured at room temperature)."}, "notes": ["HSE06, or a U, can also open a gap in a crystal that is really a metal, and an insulator's response then doesn't apply to it.", "The remaining notes are on the crystal's structure and ground state.", "r²SCAN can give a metal moments that are too large, or that the real one lacks, and can choose the wrong order."], "caution": "Some of these results are doubtful; see the notes after them.", "values": {"static_permittivity": null, "electronic_permittivity": null, "ionic_permittivity": null, "refractive_index": null, "principal_refractive_indices": null, "birefringence": null, "reflectance_below_the_gap": null, "electronic_polarisability_Å3_per_formula_unit": null, "static_permittivity_tensor": null, "electronic_permittivity_tensor": null, "born_charges_e": null, "infrared_active_frequencies_cm-1": null, "permittivity_that_each_adds": null, "other_optical_frequencies_cm-1": null, "highest_polar_longitudinal_frequency_cm-1": null}, "structure": {"origin_choice": 2, "cell": {"a": 3.697, "b": 4.971, "c": 11.994}, "sites": [["Ag", "2a", 0.25, 0.25, 0.0869], ["Ag", "2a", 0.25, 0.25, 0.8107], ["Cr", "2a", 0.25, 0.25, 0.4089], ["Se", "2b", 0.25, 0.75, 0.4458], ["Se", "2b", 0.25, 0.75, 0.7394], ["F", "2b", 0.25, 0.75, 0.0431]], "relaxed_in": "r²SCAN", "starting_structure": "a calculated one, made by putting other elements into a structure from the Materials Project or the Crystallography Open Database and relaxing it with the learned potential PET-OMat"}, "ground_state": {"method": "r²SCAN", "program": "dft", "energy_above_hull_meV_per_atom": 224, "magnetic_order": "ferromagnetic", "kind_of_order_is_decided_in_this_method": false}, "notes_on_the_results": {"notes": ["No permittivity is given. In r²SCAN the gap is under 0.3 eV, so the crystal was relaxed again in PBEsol+U, with a U of 2.8 eV on Cr. These results are for that crystal, and the structure that is given is the one from which it began. The new cell is 2.5% smaller. In PBEsol+U the crystal has no gap, so it screens a steady field completely.", "The crystal has no gap in r²SCAN, and a separate run found one of 0.46 eV in HSE06.", "The remaining notes are on the crystal's structure and ground state.", "The magnetic order is undecided, since the lowest states are too close to rank with confidence.", "The ground state's bands, in r²SCAN, touch or overlap only slightly, and that functional can close a real gap."]}, "run_times": {"this_property": ["r²SCAN+U single point, 12 runs (12 atoms, spin-polarised): from 10 s (24 k-points, light settings) to 32 s (40 k-points) on 4 vCPUs (AMD EPYC), summing to 3.8 min.", "r²SCAN+U single point (12 atoms, 378 k-points, spin-polarised): 21 s on 16 vCPUs (AMD EPYC).", "r²SCAN+U search for the lowest filling of the orbitals, 2 runs (12 atoms, 12 k-points, spin-polarised, light settings): 12 to 19 s each on 4 vCPUs (AMD EPYC).", "r²SCAN+U relaxation (12 atoms, 160 k-points, spin-polarised, 5 steps): 25 s on 16 vCPUs (AMD EPYC).", "PBEsol+U single point, 12 runs (12 atoms, spin-polarised): from 8 s (24 k-points, light settings) to 22 s (40 k-points) on 4 vCPUs (AMD EPYC), summing to 2.7 min.", "PBEsol+U single point (12 atoms, 420 k-points, spin-polarised): 19 s on 16 vCPUs (AMD EPYC).", "PBEsol+U search for the lowest filling of the orbitals, 2 runs (12 atoms, spin-polarised, light settings): 10 s (18 k-points) and 11 s (12 k-points) on 4 vCPUs (AMD EPYC).", "PBEsol+U relaxation (12 atoms, 160 k-points, spin-polarised, 6 steps): 22 s on 16 vCPUs (AMD EPYC).", "PBEsol+U single point with band energies, 4 runs (12 atoms, 420 k-points, spin-polarised): from 16 s (bands at 8 k-points) to 30 s (bands at 202 k-points) on 16 vCPUs (AMD EPYC), summing to 87 s.", "Together these used 76 vCPU-minutes."]}}